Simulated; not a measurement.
{"formula": "LiInMo3O8", "space_group": "P3m1", "property": "point defect", "of": {"defect": "N on O's site", "site": ["O", "3d", 0.5007, 0.4993, 0.3174]}, "method": {"name": "DD-RSH-CAM supercell at one k-point, with the atoms held where r²SCAN left them after a search in PBEsol, and corrected for its size", "program": "VASP 6.6.1, with our DFT code for the band gap and the permittivities, and pydefect 0.10.1 for the correction", "known_error": "Four deep acceptors' levels were 0.4 to 1.2 eV deeper than measured."}, "notes": ["VASP then ran DD-RSH-CAM on four of the defect's structures and on the perfect cell, with the atoms held. Those are the states that were stable in r²SCAN or might become so, and the hybrid hasn't tested any other charge. The valence-band top is the perfect cell's highest level, moved by r²SCAN's step from its k-point to the true top, and the gap of 3.1 eV is DD-RSH-CAM's by our DFT code. DD-RSH-CAM's share of exact exchange falls from 100% at short range to 16% at long range, which is the inverse of the crystal's electronic permittivity, and is half way between at 0.3 Å. Where a band edge is made of d levels whose shell isn't full, DD-RSH-CAM's gap can be far too wide: by 1 to 3 eV in the monoxides from MnO to NiO (Liu et al., 2020, J. Phys.: Condens. Matter 32, 015502). In our tests it is 0.7 eV too wide in TiO₂, whose shell is empty, and in LiCoO₂, whose cobalt has no moment, it is 6.5 eV where HSE06 gives 4.2.", "Only the nearest neighbours are listed, so longer bonds may be left out.", "The remaining notes are on the crystal's structure and ground state.", "The gap in r²SCAN is typically 20 to 30% too narrow, by our tests."], "caution": "Some of these results are doubtful; see the notes after them.", "structure": {"cell": {"a": 5.737, "c": 5.02}, "sites": [["Li", "1a", 0, 0, 0], ["In", "1b", "1/3", "2/3", 0.0331], ["Mo", "3d", 0.813, 0.187, 0.555], ["O", "1a", 0, 0, 0.3604], ["O", "1c", "2/3", "1/3", 0.8352], ["O", "3d", 0.1587, 0.8413, 0.7795], ["O", "3d", 0.5007, 0.4993, 0.3174]], "relaxed_in": "r²SCAN", "starting_structure": "a calculated one from the Materials Project"}, "values": {"host_band_gap_eV": 3.14, "stable_charges": [1, 0, -1], "transition_levels": [{"charges": "+1/0", "above_valence_band_eV": 0.67, "below_conduction_band_eV": 2.47}, {"charges": "0/-1", "above_valence_band_eV": 1.35, "below_conduction_band_eV": 1.78}]}, "ground_state": {"method": "r²SCAN", "program": "our DFT code", "energy_above_hull_meV_per_atom": 0, "magnetic_order": "none"}, "notes_on_the_results": {"notes": ["Charges from +1 to −1 were calculated, in a supercell of 78 atoms whose images lie 9.9 Å apart. There, at one mean-value k-point, away from Γ, VASP relaxed ten defect structures with PBEsol, and then, with r²SCAN, the best at each charge that the defect held. A relaxation stops, often at its first step in the second functional, once it is predicted to gain under 4 meV more in the first or 8 meV in the second, and that gain is counted. One that runs out of steps may have up to 50 meV left. The size correction (after Kumagai and Oba) uses a static permittivity of 8.5 to 16.1 by axis. Of three sites it is on the one that is lowest at a charge of −1, by 0.46 and 0.89 eV in PBEsol. Its other charges were started only there, and on another site its levels may differ. Of the four sites that O has, only three were calculated.", "As the Fermi level rises through the gap, the defect's charge goes from +1 to 0, then −1. (+1/0) lies 0.67 eV above the valence-band top and 2.47 eV below the conduction-band bottom. (0/−1) lies 1.35 eV above the valence-band top and 1.78 eV below the conduction-band bottom.", "Counting from the valence-band top, the study from r²SCAN's energies, in HSE06's gap of 2.7 eV, has (+1/0) at 0.61 eV; (0/−1) at 1.14 eV. That puts (+1/0) 2.07 eV and (0/−1) 1.54 eV below HSE06's conduction-band bottom.", "At a charge of −1, it has 2 Mo at 1.92 Å and 1 In at 2.14 Å, where O had 2 Mo at 1.96 Å and 1 In at 2.19 Å. At a charge of 0, with one unpaired electron and 78% of the atoms' spin on two Mo, it has 2 Mo at 1.91 Å and 1 In at 2.21 Å, where O had 2 Mo at 1.96 Å and 1 In at 2.19 Å. At a charge of +1, it has 2 Mo at 1.89 Å and 1 In at 2.31 Å, where O had 2 Mo at 1.96 Å and 1 In at 2.19 Å.", "At a charge of +1, DD-RSH-CAM leaves a force of 1.2 eV/Å, net of any in the perfect cell, on an atom, so that state might gain up to some tenths of an eV by relaxing."]}, "run_times": {"this_property": ["Our DFT code, r²SCAN DFPT permittivity and Born charges with their ground state (13 atoms, 150 k-points, further k-points of its own for the field's response): 9 s on 16 vCPUs (Intel Xeon).", "Our DFT code, RPA@r²SCAN dielectric matrix at one q-point with its ground state (13 atoms, 9 k-points, 1,284 empty bands, 150 eV screening cutoff): 50 s on 16 vCPUs (Intel Xeon).", "Our DFT code, DD-RSH-CAM single point (13 atoms, 80 k-points): 41 s on 16 vCPUs (Intel Xeon).", "Our DFT code, DD-RSH-CAM's screened stand-in single point with band energies (13 atoms, 80 k-points, bands at 2 k-points): 89 s on 16 vCPUs (Intel Xeon).", "Our DFT code, r²SCAN single point (13 atoms, 80 k-points): 7 s on 4 vCPUs (Intel Xeon).", "Our DFT code, HSE06 single point with band energies (13 atoms, 80 k-points, bands at 2 k-points): 38 s on 16 vCPUs (Intel Xeon).", "Our DFT code, r²SCAN single point with band energies (13 atoms, 150 k-points, bands at 4 k-points): 11 s on 4 vCPUs (Intel Xeon).", "Our DFT code, r²SCAN DFPT Γ-point phonons, permittivity and Born charges with their ground state (13 atoms, 150 k-points, further k-points of its own for the field's response): 49 s on 16 vCPUs (Intel Xeon).", "pydefect, finite-size charge corrections, 17 runs: 2 to 5 s each on 4 vCPUs, summing to 42 s.", "Its runs, timed or not, include those on the perfect crystal, and the semilocal search for the defect's structures."]}}